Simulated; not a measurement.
{"formula": "Ta3C2", "space_group": "P-3m1", "property": "plasma frequency and Fermi velocity", "method": {"name": "r²SCAN", "program": "The DFT code and BoltzTraP2 26.3.1", "known_error": "In our tests on 28 metals, its plasma frequencies missed the measured ones by 13% in the median and were mostly too high, most of all in the magnets Fe and FeSn, at 1.7 and 2.6 times the measured."}, "notes": ["BoltzTraP2 interpolated the bands from 1593 irreducible k-points. The sums over the Fermi surface are at 300 K, without spin–orbit coupling. The plasma frequency is Drude's, unscreened. All electrons are taken to have one mean free path λ, which isn't calculated. Correlations that make electrons heavier are left out."], "caution": "The crystal's structure or ground state is in some doubt; see the notes after the results.", "values": {"plasma_frequency_eV": 2.66, "rms_fermi_velocity_1e5_m_per_s": 3.54, "resistivity_times_mean_free_path_1e-16_ohm_m2": 28.7, "lowest_plasma_frequency_eV": 1.44, "highest_plasma_frequency_eV": 3.09, "resistivity_times_mean_free_path_along_best_axis_1e-16_ohm_m2": 21.9, "resistivity_times_mean_free_path_along_worst_axis_1e-16_ohm_m2": 74.6}, "structure": {"cell": {"a": 3.126, "c": 30.157}, "sites": [["Ta", "2c", 0, 0, 0.1235], ["Ta", "2c", 0, 0, 0.2882], ["Ta", "2d", "1/3", "2/3", 0.0417], ["Ta", "2d", "1/3", "2/3", 0.2055], ["Ta", "2d", "1/3", "2/3", 0.459], ["Ta", "2d", "1/3", "2/3", 0.6235], ["C", "2c", 0, 0, 0.4191], ["C", "2d", "1/3", "2/3", 0.3323], ["C", "2d", "1/3", "2/3", 0.7544], ["C", "2d", "1/3", "2/3", 0.9165]], "relaxed_in": "r²SCAN", "starting_structure": "a calculated one from the Materials Project"}, "ground_state": {"method": "r²SCAN", "program": "dft", "energy_above_hull_meV_per_atom": 24, "magnetic_order": "none"}, "notes_on_the_results": {"notes": ["The plasma frequency is 3.09 eV in the ab plane and 1.44 along c, with a root mean square of 2.66. On their own k-mesh, these sums have 0.28 states per eV and atom at the Fermi level.", "The resistivity times λ is 21.9 × 10⁻¹⁶ Ω m² in the ab plane and 74.6 along c, with a harmonic mean of 28.7.", "The remaining notes are on the crystal's structure and ground state.", "Another structure of this formula, one from Alexandria in space group R-3m, lies 20 meV per atom below the crystal."]}, "run_times": {"this_property": ["r²SCAN single point with band energies, 5 runs (20 atoms, 225 k-points): from 51 s (bands at 48 k-points) to 2.1 min (bands at 320 k-points) on 4 vCPUs, summing to 6.3 min.", "r²SCAN single point with band energies, 4 runs (20 atoms, 225 k-points): from 21 s (bands at 217 k-points) to 55 s (bands at 654 k-points) on 16 vCPUs (AMD EPYC), summing to 2.4 min.", "r²SCAN single point with band energies (20 atoms, 225 k-points, bands at 797 k-points): 4 s on one H100 GPU.", "BoltzTraP2, band interpolation and Boltzmann transport, 5 runs (20 atoms, 9 bands): from 3 s (217 irreducible k-points) to 15 s (1,593 irreducible k-points) on 4 vCPUs (Intel Xeon), summing to 34 s.", "Together these used 66 vCPU-minutes and 4 s of an H100."]}}